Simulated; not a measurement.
{"formula": "Tl3Pu2ZrTe6", "space_group": "C2/m", "property": "magnetic ordering temperature, exchange couplings and magnons", "method": {"name": "r²SCAN linear response, with a classical Monte Carlo", "program": "The DFT code and UppASD 6.0.2", "known_error": "On insulators it came within a fifth of the measured ordering temperature for 10 of 16 in our first test, but within a quarter for only 3 of 11 in a second, where it gave 0.5 to 5 times the measured one."}, "notes": ["These values belong to the calculated collinear order, which may well not be the real one, and another order would have others.", "The spins are turned slightly, with all the electrons free to relax, and the energy is mapped on E = −Σ J e·e over pairs of unit vectors, so a positive J favours parallel spins.", "The response is on a k-mesh of 126 points, with 252 empty bands and a smearing of 0.1 eV.", "The Curie–Weiss temperature is much rougher than an ordering temperature, and can have the wrong sign where couplings compete.", "The remaining notes are on the crystal's structure and ground state.", "A partly filled 5f shell has several states in r²SCAN, and a calculation can end in one that is up to 0.1 eV per atom above the lowest, with another gap and another ranking of the magnetic orders. In our tests, r²SCAN's volumes for metals with moments on plutonium ran from 6% too small to 10% too large.", "The ground state's moments on plutonium are the spins alone, without the orbital moments that spin–orbit coupling brings. The real moments on plutonium, and their order, may be quite different, and in many such metals they vanish.", "r²SCAN+rVV10 can choose the wrong magnetic order, or give one to a crystal that really has none."], "caution": "Some of these results are doubtful; see the notes after them.", "values": {"curie_temperature_K": null}, "structure": {"cell": {"a": 7.592, "b": 13.257, "c": 8.478, "beta": 107.7}, "sites": [["Tl", "2a", 0, 0, 0], ["Tl", "4g", 0, 0.3268, 0], ["Pu", "4h", 0, 0.1642, 0.5], ["Zr", "2d", 0, 0.5, 0.5], ["Te", "4i", 0.26, 0, 0.722], ["Te", "8j", 0.2279, 0.343, 0.714]], "relaxed_in": "r²SCAN+rVV10", "starting_structure": "a calculated one from the Alexandria database"}, "ground_state": {"method": "r²SCAN+rVV10", "program": "dft", "energy_above_hull_meV_per_atom": 12, "magnetic_order": "ferromagnetic", "kind_of_order_is_decided_in_this_method": false}, "notes_on_the_results": {"notes": ["Because of the f moments of Pu, none of the figures below is given as a value.", "In this calculation it has a gap of only 0.07 eV. That is judged on a k-mesh, between whose points so narrow a gap may close. Its spins are Pu 5.37 and Zr 0.26 μB, with what they induce around them. Spin–orbit coupling is left out, and the functional describes the f moments of Pu badly, so what follows may be far from the truth.", "The chief couplings in meV, each with the first atom's number of such neighbours: Pu–Pu +1.2 (1 at 4.35 Å), +5.2 (1 at 4.43 Å), +2.7 (1 at 4.43 Å), +8.2 (1 at 8.75 Å), +0.5 (1 at 8.75 Å); Pu–Zr +21.4 (1 at 4.38 Å), +3.1 (1 at 4.38 Å), +2.7 (1 at 4.45 Å); Zr–Zr +0.18 (2 at 8.48 Å).", "All of one atom's couplings add up to: Pu +42.4, Zr +55.1 meV. The model fades them out between 7 and 14 Å, and each sum is of the faded ones, though the chief couplings are given whole. Pairs that the crystal's symmetry relates have different couplings in this order, which no Heisenberg model on a rigid lattice would give. One cause may be that the order strains the cell, so that the pairs' lengths differ from those listed by up to 0.11 Å. The couplings are therefore averaged for all but the magnons, and then add up to: Pu +42.3, Zr +55.1 meV.", "In the model this order is stable against every small turn, so no spiral, canting or other order lies lower.", "In a classical Monte Carlo (UppASD) it orders at 93 K, against 182 K in mean field. In one direction its order has next to no stiffness, since its layers or chains are hardly coupled or since couplings cancel, and a lone layer or chain of such spins never quite orders. So the Monte Carlo's figure is only an estimate: the temperature at which the order spreads across the finite sample that was simulated, or across one of its layers. Whether and where the real crystal orders would depend on its anisotropy and on quantum fluctuations, which are left out. The Curie–Weiss temperature is +68 K for these classical spins.", "Magnons, by UppASD's linear spin-wave theory without anisotropy: their band is 444 meV wide, and the stiffness D of ħω = Dq² is 27 meV Å², the geometric mean of three principal values that run from 2.4 to 170. That is an exchange stiffness A of 0.29 pJ/m.", "With the same couplings, quantum spins that all had one S would have mean-field and Curie–Weiss temperatures (S + 1)/S times as large as these classical ones. But the model's moments differ in size, and if the real spins do too, no such factor holds.", "The remaining notes are on the crystal's structure and ground state.", "The magnetic order is undecided, since an order that lay near or below parallel spins in rougher runs has no final run on this structure.", "A distortion to a lower symmetry strains the crystal by up to 1.1% and shifts atoms by up to 0.02 Å, which is averaged out in the structure that is given.", "In r²SCAN+rVV10, a gap as narrow as this crystal's is often half the real one, or less."]}, "run_times": {"this_property": ["r²SCAN single point (24 atoms, 24 k-points, spin-polarised, light settings): 2.0 min on 16 vCPUs (Intel Xeon).", "r²SCAN single point with exchange couplings (24 atoms, 126 k-points, spin-polarised): 3.3 h on 32 vCPUs (Intel Xeon).", "UppASD, classical Heisenberg Monte Carlo temperature scan with the model's ground state and spin waves (6 spins and 270 couplings per cell, supercells of some thousands of spins): 38 s on 16 vCPUs (Intel Xeon).", "Together these used 105 vCPU-hours."]}}